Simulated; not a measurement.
{"formula": "BiMn2O2(PO4)", "space_group": "Pnma", "property": "dielectric response", "method": {"name": "r²SCAN+U (U = 1.7 eV on Mn) finite displacements for the vibrations and the Born charges, by forces and Berry phases, and HSE06 perturbation theory for the electronic permittivity, at 0 K, in its magnetic order", "program": "dft", "known_error": "In our tests of this method on magnetic insulators in which HSE06 gave a value, most of them with a U, the electronic permittivity was typically 5% from the measured one (12 crystals, whose mean errors reached 10%), and the static one typically 7% (15, many measured at room temperature, whose mean errors reached 21%)."}, "notes": ["Perturbation theory here doesn't take r²SCAN with spin, so the electronic permittivity is HSE06's, on the same structure.", "The indices and the reflectance, at normal incidence, hold well below the gap and above the vibrations, and the polarisability is by Clausius and Mossotti's relation. A single permittivity is a mean over directions, and the single index and the reflectance follow from the mean electronic permittivity. The principal indices are listed lowest first, and the birefringence is their spread.", "Tensors have x along a and y in the plane of a and b, and a Born tensor is that of the atom at its site's listed position, with a row for each direction of the field. An element's sites are numbered in the structure's order.", "The listed frequencies are harmonic, at Γ and transverse, with each degenerate set given once. Stability away from Γ wasn't calculated.", "The values leave out spin–orbit coupling.", "The remaining notes are on the crystal's structure and ground state.", "In our tests on oxides, the gap in r²SCAN with a U missed measured ones by 0.5 eV on average, and was about as often too wide as too narrow.", "With spin–orbit coupling a gap in r²SCAN+U is usually too narrow, so it needn't be nearer the real one than the gap without.", "r²SCAN+U can choose the wrong magnetic order, or give one to a crystal that really has none."], "caution": "The crystal's structure or ground state is in some doubt; see the notes after the results.", "structure": {"cell": {"a": 12.091, "b": 5.389, "c": 8.109}, "sites": [["Bi", "4c", 0.0947, 0.25, 0.0123], ["Mn", "4c", 0.3982, 0.25, 0.1902], ["Mn", "4c", 0.4017, 0.25, 0.7931], ["P", "4c", 0.1974, 0.25, 0.4685], ["O", "4c", 0.2394, 0.25, 0.2891], ["O", "4c", 0.294, 0.25, 0.5902], ["O", "8d", 0.0057, 0.5027, 0.8341], ["O", "8d", 0.1263, 0.013, 0.492]], "relaxed_in": "r²SCAN+U (U = 1.7 eV on Mn)", "starting_structure": "a calculated one from the Materials Project"}, "values": {"static_permittivity": 15.9, "electronic_permittivity": 3.58, "ionic_permittivity": 12.3, "refractive_index": 1.89, "principal_refractive_indices": [1.84, 1.879, 1.958], "birefringence": 0.118, "reflectance_below_the_gap": 0.095, "electronic_polarisability_Å3_per_formula_unit": 14.6, "static_permittivity_tensor": [[9.23, 0, 0], [0, 27.9, 0], [0, 0, 10.6]], "electronic_permittivity_tensor": [[3.39, 0, 0], [0, 3.83, 0], [0, 0, 3.53]], "born_charges_e": [{"site": "Bi", "mean": 3.57, "tensor": [[2.89, 0, 0.6], [0, 4.78, 0], [0.44, 0, 3.03]]}, {"site": "Mn1", "mean": 2.43, "tensor": [[2.33, 0, 0.49], [0, 2.24, 0], [0.51, 0, 2.72]]}, {"site": "Mn2", "mean": 2.43, "tensor": [[1.98, 0, -0.38], [0, 2.48, 0], [-0.42, 0, 2.83]]}, {"site": "P", "mean": 3.67, "tensor": [[3.67, 0, 0.42], [0, 3.91, 0], [0.04, 0, 3.43]]}, {"site": "O1", "mean": -1.92, "tensor": [[-1.94, 0, 0.03], [0, -1.22, 0], [0.22, 0, -2.6]]}, {"site": "O2", "mean": -1.96, "tensor": [[-2.28, 0, -0.85], [0, -1.69, 0], [-0.79, 0, -1.92]]}, {"site": "O3", "mean": -2.14, "tensor": [[-1.68, 0.24, -0.05], [0.87, -2.77, 0.08], [-0.03, 0.12, -1.96]]}, {"site": "O4", "mean": -1.97, "tensor": [[-1.64, -0.65, 0.04], [-0.65, -2.49, 0.12], [0.07, 0.17, -1.78]]}], "infrared_active_frequencies_cm-1": [41, 60, 72, 78, 92, 102, 118, 121, 132, 158, 159, 185, 191, 208, 212, 218, 230, 248, 254, 291, 292, 301, 334, 356, 391, 392, 418, 421, 446, 480, 520, 532, 549, 551, 584, 585, 606, 610, 958, 960, 961, 1004, 1032, 1059, 1084], "permittivity_that_each_adds": [4.38, 0.05, 0.17, 0.89, 0.37, 0.54, 0.08, 0.25, 0.08, 0.01, 0.01, 0.62, 0.09, 0.23, 0.32, 0.51, 0.0, 0.0, 0.18, 0.77, 0.69, 0.01, 0.54, 0.3, 0.04, 0.07, 0.3, 0.07, 0.0, 0.23, 0.0, 0.02, 0.02, 0.01, 0.0, 0.0, 0.05, 0.01, 0.01, 0.0, 0.16, 0.06, 0.06, 0.06, 0.04], "other_optical_frequencies_cm-1": [31, 58, 67, 73, 73, 74, 83, 86, 106, 111, 112, 118, 120, 130, 133, 136, 136, 142, 146, 148, 151, 157, 160, 167, 172, 178, 199, 207, 236, 238, 239, 259, 264, 273, 279, 293, 308, 319, 322, 339, 359, 364, 365, 380, 387, 401, 409, 433, 436, 448, 452, 454, 512, 530, 533, 537, 539, 540, 540, 558, 559, 599, 608, 961, 961, 962, 976, 977, 1010, 1054, 1062, 1119], "highest_polar_longitudinal_frequency_cm-1": 1120}, "ground_state": {"method": "r²SCAN+U", "program": "dft", "energy_above_hull_meV_per_atom": 0, "magnetic_order": "antiferromagnetic"}, "notes_on_the_results": {"notes": ["Of the 12.3 that the ions add to the mean permittivity, 4.38 comes from the vibration at 41 cm⁻¹ (kinetic energy 90% O). The polar vibrations' mean frequency, weighted by what each adds and taken over inverse squares, is 64 cm⁻¹.", "The lowest optical vibration's kinetic energy is 57% Bi, 22% O and 20% Mn, and the highest one's 61% O and 39% P.", "The structure's symmetry forbids piezoelectricity.", "For comparison, the crystal was relaxed again and calculated wholly in PBEsol, with a U of 3.9 eV on Mn. Its volume there is the same. Its gap on the k-mesh is then 2.36 eV. That gives a mean electronic permittivity of 4.02 and no firm static one, with the lowest vibration at 25 cm⁻¹. That relaxation, and any run in PBEsol with phonons or Berry phases, count in this record's times, but not in its values.", "The remaining notes are on the crystal's structure and ground state.", "The ground state's band edges weren't searched for again with spin–orbit coupling, so its gap with that may be too wide."]}, "run_times": {"this_property": ["r²SCAN+U finite-difference Γ-point phonons with their ground state (40 atoms, 36 k-points, spin-polarised): 89 min on 16 vCPUs (AMD EPYC).", "r²SCAN+U single point with Berry-phase polarisation, 37 runs (40 atoms, 72 k-points, spin-polarised): 4.3 to 12 min each on 16 vCPUs (AMD EPYC), summing to 4.7 h.", "HSE06 single point (40 atoms, 12 k-points, spin-polarised): 97 s on 16 vCPUs (AMD EPYC).", "HSE06 DFPT permittivity and Born charges with their ground state (40 atoms, 12 k-points, spin-polarised): 38 min on 32 vCPUs (AMD EPYC).", "PBEsol+U single point, 2 runs (40 atoms, spin-polarised): 14 s (24 k-points) and 39 s (105 k-points) on 16 vCPUs (AMD EPYC).", "PBEsol+U relaxation (40 atoms, 24 k-points, spin-polarised, 6 steps): 35 s on 16 vCPUs (AMD EPYC).", "PBEsol+U single point with band energies, 3 runs (40 atoms, 105 k-points, spin-polarised): from 48 s (bands at 21 k-points) to 89 s (bands at 73 k-points) on 16 vCPUs (AMD EPYC), summing to 3.2 min.", "PBEsol+U DFPT Γ-point phonons, permittivity and Born charges with their ground state (40 atoms, 36 k-points, further k-points of its own for the field's response, spin-polarised): 9.0 min on 16 vCPUs (AMD EPYC).", "Together these used 123 vCPU-hours."]}}